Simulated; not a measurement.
{"formula": "Ca2Ir2P", "space_group": "C2/c", "property": "orbital make-up of the electronic states", "method": {"name": "r²SCAN, with Löwdin's projections of the states", "program": "our DFT code", "known_error": "In our tests on 61 crystals, our DFT code and VASP agreed within 0.05 eV on a centre and 1 point on a share nine times in ten, but another choice of orbitals often changes a share by 10 to 60% of itself, and typically moves a centre by 0.1 eV, or by 0.3 for an early metal's d and 0.7 for a metal's p."}, "notes": ["Our DFT code projects the states on free atoms' orbitals, made orthogonal by Löwdin's method, and our own script averages over energy, so counts and shares are approximate.", "A shell's centre is the mean energy of the middle 80% of its filled states, over all its element's atoms, and its marks are the means around their 10% and 90% points. Its count includes its share of the bonds, so a formally empty shell has one too.", "Energies are from the Fermi level, and states are counted down to −12 eV, or −17 for P 3p. A shell may have gaps between its marks, so its centre is a mean and needn't be a level. Weight in a distant band can pull a mark far out, and the centre too.", "Densities of states are of both spins, and are converged to about 5%, except beside narrow peaks and in dips. Those at the Fermi level are averaged over about 0.1 eV, so beside a steep edge they take in its tail.", "The rest of the states lies in shells that aren't named, such as most elements' outer s, or in no orbital, as between the atoms. Most metals' empty p shells aren't projected on, so their neighbours' counts and shares take in part of that weight.", "The empty d shell of Ca is projected on for the shares, and not for the counts.", "The d shell of Ca is wide enough to take in part of the neighbours' states, so its weight at the Fermi level can be too high.", "These states are calculated without spin–orbit coupling, which would split Ir 5d."], "structure": {"cell": {"a": 9.459, "b": 5.771, "c": 7.355, "beta": 99.69}, "sites": [["Ca", "8f", 0.1505, 0.125, 0.1473], ["Ir", "8f", 0.1236, 0.3621, 0.5065], ["P", "4e", 0, 0.5688, 0.25]], "relaxed_in": "r²SCAN", "starting_structure": "a calculated one from the Alexandria database"}, "values": {"filled_shells": {"Ir 5d": {"electrons_per_atom": 8.3, "centre_eV": -2.74, "lower_mark_eV": -5.1, "upper_mark_eV": -1.0}, "P 3p": {"electrons_per_atom": 3.7, "centre_eV": -4.95, "lower_mark_eV": -6.8, "upper_mark_eV": -1.1}}, "states_at_the_fermi_level_per_eV_per_atom": 0.29, "mean_states_per_eV_per_atom_in_ranges_from_the_fermi_level": {"−1.5 to 0 eV": 0.54, "−0.3 to 0 eV": 0.47, "0 to 0.3 eV": 0.28, "0 to 1.5 eV": 0.41}, "shares_at_the_fermi_level_percent": {"Ir 5d": 50, "Ca 3d": 17, "P 3p": 16, "the rest": 17}, "states_at_the_fermi_level_per_eV_per_atom_of_its_element": {"Ca 3d": 0.12, "Ir 5d": 0.36, "P 3p": 0.23}}, "ground_state": {"method": "r²SCAN", "program": "our DFT code", "energy_above_hull_meV_per_atom": 64, "magnetic_order": "none"}, "notes_on_the_results": {"notes": ["Within 1.5 eV of the Fermi level the density of states, per eV and atom and averaged over about 0.1 eV, is highest (0.79) at −1.20 eV. Within 1.5 eV of the Fermi level it is lowest (0.25) at +0.05 eV."]}, "run_times": {"this_property": ["Our DFT code, r²SCAN single point with density of states, 2 runs (10 atoms, 245 k-points, 1,764-point k-mesh for the density of states): 34 to 36 s each on 16 vCPUs (AMD EPYC).", "Of these, the runs added for the analysis of the shells (methods run: r²SCAN) used 9.1 vCPU-minutes.", "Of these, the runs added for the analysis of the Fermi level (methods run: r²SCAN) used 9.6 vCPU-minutes.", "A calculation may also rest on runs that weren't added for it."]}}